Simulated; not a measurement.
{"formula": "Ga2Te5", "space_group": "C2/m", "property": "band gap under pressure", "method": {"name": "r²SCAN+rVV10, from cells of slightly less and more volume with the shape and atoms relaxed, at 0 K", "program": "dft", "known_error": "In our tests of r²SCAN on nine mostly stiff crystals without moments, the gap's dE/d ln V was on average 1.0 eV from the measured one and its dE/dP 7 meV per GPa, though a soft crystal's error per GPa can be many times that."}, "notes": ["Its molecules, chains or layers are only weakly bound to one another, so the modulus, and any slope per GPa, is rough.", "The slopes leave out spin–orbit coupling, which can change them.", "The remaining notes are on the crystal's structure and ground state.", "Without spin–orbit coupling, a narrow gap in r²SCAN+rVV10 of a compound of Sb, Te, Hg or Tl can be too wide as well as too narrow."], "caution": "The crystal's structure or ground state is in some doubt; see the notes after the results.", "values": {"gap_slope_with_pressure_meV_per_GPa": -137, "gap_slope_with_log_volume_eV": 2.61, "least_direct_gap_slope_with_log_volume_eV": 2.87, "hydrostatic_bulk_modulus_GPa": 19.1}, "structure": {"cell": {"a": 13.363, "b": 4.172, "c": 9.955, "beta": 126.14}, "sites": [["Ga", "4i", 0.3773, 0, 0.5954], ["Te", "2a", 0, 0, 0], ["Te", "4i", 0.1819, 0, 0.6084], ["Te", "4i", 0.4085, 0, 0.1226]], "relaxed_in": "r²SCAN+rVV10", "starting_structure": "a calculated one from the Alexandria database"}, "ground_state": {"method": "r²SCAN+rVV10", "program": "dft", "energy_above_hull_meV_per_atom": 7, "band_gap_eV": 0.53, "band_gap_with_spin_orbit_eV": 0.52, "magnetic_order": "none"}, "notes_on_the_results": {"notes": ["With 2% less and more volume (steps of 0.02 in ln V), and the shape and atoms relaxed, the pressure changes by +0.42 and −0.35 GPa, which is a bulk modulus of 19.1 GPa. Each 1% of volume changes a by 0.54%, b by 0.08% and c by 0.53%, and the angles too.", "The r²SCAN+rVV10 gap changes by −52 meV when squeezed and by +52 meV when stretched, so dE/d ln V is 2.61 eV and dE/dP is −136.6 meV per GPa.", "The least direct gap changes by −58 meV when squeezed and by +57 meV when stretched, so its dE/d ln V is 2.87 eV and its dE/dP is −149.8 meV per GPa.", "The remaining notes are on the crystal's structure and ground state.", "The crystal lies 7 meV per atom above another structure of this formula, one from the Materials Project in space group I4/m."]}, "run_times": {"this_property": ["r²SCAN+rVV10 relaxation in a fixed cell, 9 runs (7 atoms, 180 k-points): from 8 s (1 step) to 22 s (5 steps) on 16 vCPUs (AMD EPYC), summing to 2.0 min.", "r²SCAN+rVV10 single point with band energies, 3 runs (7 atoms, 108 k-points, bands at 65 k-points): 7 to 8 s each on 16 vCPUs (AMD EPYC), summing to 23 s.", "Together these used 38 vCPU-minutes."]}}